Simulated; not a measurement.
{"material": "Zr(0001) on NbB(010) (CrB structure)", "family": "metal films on borides", "design": {"metal": "Zr(0001)", "substrate": "NbB(010)"}, "interface": "Zr(0001) on NbB(010) (CrB structure)", "metal_structure": "hcp", "model": "A clean film on a clean face, at 0 K. It is strained to a common cell with at least six of its atoms to a layer, and never to a smaller one or a multiple of that, even where the two lattices match, so it usually meets the face at many different sites. The work of adhesion is the work to part them, or twice the metal's surface energy if that is less. The contact angle follows from it by the Young–Dupré equation.", "method": "r²SCAN+rVV10 with PAW at 450 eV, in the DFT code. The learned potential PET-MAD searched for the face's reconstruction and the film's placing, and DFT relaxed the lowest that it found, with the ceramic's lower half held and the film's outer layers rigid. There is no dipole correction. Each material's crystal and surface energy, and an insulator's band edges, were calculated once beforehand, and aren't among this design's timed runs.", "check_against_measurements": {"summary": "The work of adhesion was compared with published wetting, mostly read at second hand (Samsonov 1973, Passerone 2006 and 2007, and others). Nearly all is of liquid drops, whose works were divided by 0.78, the median ratio of the liquids' measured tensions to the calculated surface energies. On 18 pairs, changes were 1.21 J/m² off, against 1.36 for predicting none. All 18 were calculated to wet fully, though 13 were measured at over 90°, perhaps on oxidised faces. Each value is then twice the metal's surface energy, whatever the substrate. With one disputed pair, Cu on TiB₂, the method is no better than predicting no change. The height is unchecked. Those pairs are all on TiB₂, ZrB₂ and HfB₂, so the other borides are unchecked, as are films of Sb, Bi and compounds.", "properties": {"work of adhesion": {"bar": "missed, with an error in a change of 1.21 J/m² where at most 0.45 was allowed, and 55% of signs right where 80% were needed", "least_change_taken_as_resolved": "1.3 J/m²"}}}, "caution": "Some of these results are doubtful; see the notes after them.", "work_of_adhesion_J_per_m2": 3.9, "work_to_part_J_per_m2": 4.34, "work_to_part_before_sides_relax_J_per_m2": 5.36, "work_to_part_by_PET_MAD_J_per_m2": 3.8, "given_back_as_sides_relax_J_per_m2": {"film": 0.96, "ceramic": 0.06}, "contact_angle_degrees": 0, "metal_surface_energy_J_per_m2": 1.95, "ceramic_surface_energy_mean_of_both_faces_J_per_m2": 3.72, "first_layer_above_highest_ceramic_atom_angstrom": 2.17, "first_layer_to_nearest_ceramic_atom": {"Zr–Nb": {"least_angstrom": 2.84, "mean_angstrom": 2.93, "film_atoms": 12, "film_atoms_near_the_least": 12, "near_means_within_angstrom": 0.35}, "Zr–B": {"least_angstrom": 2.78, "mean_angstrom": 3.15, "film_atoms": 12, "film_atoms_near_the_least": 9, "near_means_within_angstrom": 0.35}}, "in_the_top_angstrom_of_a_cell_of_the_bare_face": "1 Nb and 1 B", "area_angstrom2": 104.2, "film_principal_strains": [0.0206, -0.0608], "angle_as_laid_between_film_shortest_in_plane_bond_and_face_shortest_repeat_degrees": 14.6, "k_mesh": [3, 2, 1], "crystals": ["NbB is indexed in Cmcm, with a = 3.293 Å, b = 8.729 Å, c = 3.163 Å, as DFT relaxed it. It started from the Crystallography Open Database's entry 1511254, which PET-MAD relaxed first."], "structure_relaxed_by_PET_MAD": {"cell_angstrom": [[-6.586, 6.326, 0.0], [-9.879, -6.326, 0.0], [0.0, 0.0, 28.108]], "elements": ["Nb", "Nb", "Nb", "Nb", "Nb", "Nb", "Nb", "Nb", "Nb", "Nb", "B", "B", "B", "B", "B", "B", "B", "B", "B", "B", "B", "B", "B", "B", "B", "B", "B", "B", "B", "B", "Nb", "Nb", "Nb", "Nb", "Nb", "Nb", "Nb", "Nb", "Nb", "Nb", "Nb", "Nb", "Nb", "Nb", "Nb", "Nb", "Nb", "Nb", "Nb", "Nb", "B", "B", "B", "B", "B", "B", "B", "B", "B", "B", "B", "B", "B", "B", "B", "B", "B", "B", "B", "B", "Nb", "Nb", "Nb", "Nb", "Nb", "Nb", "Nb", "Nb", "Nb", "Nb", "Zr", "Zr", "Zr", "Zr", "Zr", "Zr", "Zr", "Zr", "Zr", "Zr", "Zr", "Zr", "Zr", "Zr", "Zr", "Zr", "Zr", "Zr", "Zr", "Zr", "Zr", "Zr", "Zr", "Zr", "Zr", "Zr", "Zr", "Zr", "Zr", "Zr", "Zr", "Zr", "Zr", "Zr", "Zr", "Zr", "Zr", "Zr", "Zr", "Zr", "Zr", "Zr", "Zr", "Zr", "Zr", "Zr", "Zr", "Zr"], "positions_angstrom": [[-6.586, -0.792, 5.5], [-9.879, -0.792, 5.5], [-9.879, -3.955, 5.5], [-3.293, 2.371, 5.5], [-6.586, 2.371, 5.5], [-9.879, 2.371, 5.5], [-6.586, -3.955, 5.5], [-13.172, -0.792, 5.5], [-6.586, 5.534, 5.5], [-3.293, -0.792, 5.5], [-8.233, -2.373, 6.255], [-11.526, -2.373, 6.255], [-1.647, 0.79, 6.255], [-4.94, 0.79, 6.255], [-8.233, 0.79, 6.255], [-11.526, 0.79, 6.255], [-14.819, 0.79, 6.255], [-4.94, 3.953, 6.255], [-8.233, 3.953, 6.255], [-4.94, -2.373, 6.255], [-8.232, -0.791, 7.205], [-11.526, -0.791, 7.205], [-11.526, -3.954, 7.205], [-4.939, 2.372, 7.205], [-8.232, 2.372, 7.205], [-11.526, 2.372, 7.205], [-8.232, -3.954, 7.205], [-14.818, -0.791, 7.205], [-1.646, -0.791, 7.205], [-4.939, -0.791, 7.205], [-6.586, -2.372, 7.985], [-9.879, -2.372, 7.985], [-9.879, -5.535, 7.985], [-3.293, 0.791, 7.985], [-6.586, 0.791, 7.985], [-9.879, 0.791, 7.985], [-13.172, 0.791, 7.985], [-13.172, -2.372, 7.985], [-6.586, 3.954, 7.985], [-9.879, 3.954, 7.985], [-8.226, -0.78, 9.815], [-11.532, -0.799, 9.821], [-11.529, -3.956, 9.826], [-4.938, 2.38, 9.84], [-8.226, 2.377, 9.821], [-11.528, 2.375, 9.803], [-8.23, -3.957, 9.804], [-14.816, -0.804, 9.836], [-1.643, -0.789, 9.837], [-4.94, -0.771, 9.825], [-6.579, -2.364, 10.569], [-9.874, -2.377, 10.569], [-9.864, -5.542, 10.593], [-3.3, 0.796, 10.622], [-6.583, 0.802, 10.624], [-9.879, 0.793, 10.568], [-13.18, 0.787, 10.582], [-13.178, -2.376, 10.635], [-6.569, 3.951, 10.635], [-9.894, 3.957, 10.577], [-6.58, -0.767, 11.606], [-9.876, -0.791, 11.581], [-9.865, -3.965, 11.578], [-3.286, 2.375, 11.602], [-6.589, 2.374, 11.615], [-9.893, 2.374, 11.574], [-6.587, -3.953, 11.571], [-13.178, -0.81, 11.615], [-6.568, 5.519, 11.621], [-3.312, -0.779, 11.608], [-8.228, -2.367, 12.332], [-11.489, -2.368, 12.352], [-1.633, 0.782, 12.35], [-4.938, 0.81, 12.446], [-8.259, 0.792, 12.36], [-11.522, 0.791, 12.331], [-14.808, 0.777, 12.373], [-4.928, 3.925, 12.496], [-8.259, 3.954, 12.338], [-4.95, -2.365, 12.348], [-23.196, -0.8, 14.437], [-21.334, 1.077, 15.387], [-19.04, 2.408, 14.568], [-26.07, -3.962, 14.392], [-23.04, -3.787, 14.346], [-19.721, -1.09, 14.418], [-16.647, -0.644, 14.43], [-22.819, -6.73, 14.458], [-26.586, 2.174, 14.412], [-23.642, 2.53, 14.498], [-21.16, 4.045, 15.477], [-26.326, -0.937, 14.383], [-26.438, 0.057, 17.411], [-23.59, 0.937, 17.345], [-20.414, 2.162, 17.739], [-27.265, -3.152, 17.324], [-24.426, -2.287, 17.198], [-21.448, -1.296, 17.237], [-18.402, 0.144, 17.159], [-25.067, -5.492, 17.133], [-22.121, -4.3, 17.367], [-19.122, -3.08, 17.337], [-22.94, 4.183, 17.519], [-29.34, -0.995, 17.56], [-24.597, -0.258, 20.039], [-21.578, 0.796, 20.039], [-18.56, 1.85, 20.039], [-25.42, -3.421, 20.039], [-22.401, -2.367, 20.039], [-19.383, -1.313, 20.039], [-16.364, -0.258, 20.039], [-23.225, -5.53, 20.039], [-26.792, 1.85, 20.039], [-23.774, 2.904, 20.039], [-20.755, 3.959, 20.039], [-27.615, -1.313, 20.039], [-26.335, 0.093, 22.608], [-23.316, 1.147, 22.608], [-20.298, 2.202, 22.608], [-27.158, -3.07, 22.608], [-24.139, -2.016, 22.608], [-21.121, -0.961, 22.608], [-18.102, 0.093, 22.608], [-24.963, -5.179, 22.608], [-21.944, -4.124, 22.608], [-18.925, -3.07, 22.608], [-22.493, 4.31, 22.608], [-29.353, -0.961, 22.608]]}, "structure_relaxed_by_DFT": {"cell_angstrom": [[-6.586, 6.326, 0.0], [-9.879, -6.326, 0.0], [0.0, 0.0, 28.108]], "elements": ["Nb", "Nb", "Nb", "Nb", "Nb", "Nb", "Nb", "Nb", "Nb", "Nb", "B", "B", "B", "B", "B", "B", "B", "B", "B", "B", "B", "B", "B", "B", "B", "B", "B", "B", "B", "B", "Nb", "Nb", "Nb", "Nb", "Nb", "Nb", "Nb", "Nb", "Nb", "Nb", "Nb", "Nb", "Nb", "Nb", "Nb", "Nb", "Nb", "Nb", "Nb", "Nb", "B", "B", "B", "B", "B", "B", "B", "B", "B", "B", "B", "B", "B", "B", "B", "B", "B", "B", "B", "B", "Nb", "Nb", "Nb", "Nb", "Nb", "Nb", "Nb", "Nb", "Nb", "Nb", "Zr", "Zr", "Zr", "Zr", "Zr", "Zr", "Zr", "Zr", "Zr", "Zr", "Zr", "Zr", "Zr", "Zr", "Zr", "Zr", "Zr", "Zr", "Zr", "Zr", "Zr", "Zr", "Zr", "Zr", "Zr", "Zr", "Zr", "Zr", "Zr", "Zr", "Zr", "Zr", "Zr", "Zr", "Zr", "Zr", "Zr", "Zr", "Zr", "Zr", "Zr", "Zr", "Zr", "Zr", "Zr", "Zr", "Zr", "Zr"], "positions_angstrom": [[-6.586, -0.792, 5.5], [-9.879, -0.792, 5.5], [-9.879, -3.955, 5.5], [-3.293, 2.371, 5.5], [-6.586, 2.371, 5.5], [-9.879, 2.371, 5.5], [-6.586, -3.955, 5.5], [-13.172, -0.792, 5.5], [-6.586, 5.534, 5.5], [-3.293, -0.792, 5.5], [-8.233, -2.373, 6.255], [-11.526, -2.373, 6.255], [-1.647, 0.79, 6.255], [-4.94, 0.79, 6.255], [-8.233, 0.79, 6.255], [-11.526, 0.79, 6.255], [-14.819, 0.79, 6.255], [-4.94, 3.953, 6.255], [-8.233, 3.953, 6.255], [-4.94, -2.373, 6.255], [-8.232, -0.791, 7.205], [-11.526, -0.791, 7.205], [-11.526, -3.954, 7.205], [-4.939, 2.372, 7.205], [-8.232, 2.372, 7.205], [-11.526, 2.372, 7.205], [-8.232, -3.954, 7.205], [-14.818, -0.791, 7.205], [-1.646, -0.791, 7.205], [-4.939, -0.791, 7.205], [-6.586, -2.372, 7.985], [-9.879, -2.372, 7.985], [-9.879, -5.535, 7.985], [-3.293, 0.791, 7.985], [-6.586, 0.791, 7.985], [-9.879, 0.791, 7.985], [-13.172, 0.791, 7.985], [-13.172, -2.372, 7.985], [-6.586, 3.954, 7.985], [-9.879, 3.954, 7.985], [-8.228, -0.779, 9.843], [-11.53, -0.8, 9.856], [-11.527, -3.953, 9.861], [-4.937, 2.381, 9.87], [-8.227, 2.377, 9.847], [-11.527, 2.378, 9.834], [-8.232, -3.953, 9.84], [-14.817, -0.8, 9.871], [-1.646, -0.781, 9.875], [-4.937, -0.766, 9.856], [-6.58, -2.359, 10.571], [-9.874, -2.373, 10.595], [-9.869, -5.534, 10.617], [-3.299, 0.8, 10.642], [-6.579, 0.805, 10.637], [-9.881, 0.796, 10.577], [-13.176, 0.79, 10.588], [-13.172, -2.374, 10.646], [-6.581, 3.955, 10.65], [-9.889, 3.963, 10.582], [-6.577, -0.764, 11.604], [-9.876, -0.787, 11.589], [-9.864, -3.949, 11.595], [-3.29, 2.378, 11.589], [-6.598, 2.377, 11.618], [-9.89, 2.377, 11.569], [-6.583, -3.946, 11.581], [-13.173, -0.802, 11.614], [-6.578, 5.527, 11.634], [-3.309, -0.768, 11.618], [-8.214, -2.347, 12.326], [-11.497, -2.373, 12.384], [-1.634, 0.801, 12.386], [-4.943, 0.832, 12.464], [-8.264, 0.794, 12.357], [-11.521, 0.796, 12.332], [-14.81, 0.792, 12.367], [-4.937, 3.922, 12.463], [-8.273, 3.951, 12.347], [-4.945, -2.357, 12.333], [-23.195, -0.839, 14.496], [-21.328, 1.031, 15.407], [-18.863, 2.363, 14.761], [-25.964, -3.918, 14.424], [-22.978, -3.809, 14.358], [-19.711, -1.085, 14.461], [-16.633, -0.634, 14.488], [-22.837, -6.726, 14.468], [-26.568, 2.225, 14.409], [-23.655, 2.489, 14.56], [-21.154, 3.943, 15.379], [-26.327, -0.892, 14.419], [-26.45, -0.002, 17.481], [-23.597, 0.865, 17.396], [-20.387, 2.115, 17.705], [-27.206, -3.214, 17.421], [-24.365, -2.301, 17.372], [-21.445, -1.397, 17.279], [-18.385, 0.052, 17.284], [-25.099, -5.553, 17.237], [-22.153, -4.377, 17.414], [-19.106, -3.134, 17.415], [-22.92, 4.067, 17.484], [-29.368, -1.108, 17.536], [-24.627, -0.327, 20.056], [-21.608, 0.727, 20.056], [-18.589, 1.781, 20.056], [-25.45, -3.49, 20.056], [-22.431, -2.436, 20.056], [-19.412, -1.382, 20.056], [-16.394, -0.327, 20.056], [-23.254, -5.599, 20.056], [-26.822, 1.781, 20.056], [-23.803, 2.836, 20.056], [-20.785, 3.89, 20.056], [-27.645, -1.382, 20.056], [-26.365, 0.024, 22.626], [-23.346, 1.078, 22.626], [-20.327, 2.133, 22.626], [-27.188, -3.139, 22.626], [-24.169, -2.084, 22.626], [-21.151, -1.03, 22.626], [-18.132, 0.024, 22.626], [-24.992, -5.247, 22.626], [-21.974, -4.193, 22.626], [-18.955, -3.139, 22.626], [-22.523, 4.241, 22.626], [-29.383, -1.03, 22.626]]}, "work_of_adhesion_is_capped": "The calculated work to part is larger than the metal's own work of cohesion, so the work of adhesion is the latter. The work to part is the interface's, and a margin of under about 0.1 J/m² doesn't settle which would break first.", "notes_on_the_results": {"warnings": ["The first layer's atoms have moved sideways against one another by 0.9 Å in rms, so that layer has turned or rearranged under the rest of the film, and the results are for that structure. In PET-MAD this placing takes 3.80 J/m² to part, against a median of 3.78 for all 16."]}, "run_times": ["search of a film's placings with PET-MAD (128 atoms): 98 s on 16 vCPUs (AMD EPYC).", "r²SCAN+rVV10 relaxation of a slab, 6 runs (48 to 128 atoms): 47 to 794 s each on 16 vCPUs (AMD EPYC, Intel Xeon)."]}